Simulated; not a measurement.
{"formula": "Sc3Co2ZnIn3", "space_group": "P-6", "property": "relaxed structure and formation energy", "method": {"name": "r²SCAN", "program": "dft", "known_error": "On magnetic metals in our tests, it missed measured formation enthalpies by 0.08 eV per atom and volumes by 2% on average. Its competing phases and elements may have used any of our builds. Put on one zero, their energies agreed within 0.13 meV per atom in nine of ten, but about one magnetic run in fifty ended in another state."}, "notes": ["A learned potential took the relaxation's first steps, and DFT finished it. No distortion of lower symmetry was looked for, except any that an order of spins or orbitals brings, so the crystal may be unstable against one.", "The hull is built from a list of measured and predicted phases of these elements, in the same method. Most of those were relaxed by a learned potential and then loosely by DFT, which in a few left the potential's cell as it was.", "In our tests the cohesive energies of 22 transition metals missed by 0.4 eV per atom on average, and a compound carries its elements' errors in proportion.", "The states at the Fermi level are averaged over about 0.1 eV.", "A label such as Co1 counts that element's sites, in the structure's order.", "Our list of phases has no other structure of this formula, so none was compared.", "r²SCAN puts the magnetic metals Cr, Fe and Co too low in energy beside many of their compounds, so one that has been made can seem unstable, most of all where that element is among its competing phases. In our tests, the formation energies of CoSb, Co₂P, Zr₂Co, HfCo₂, FeGe, FeSi and Cr₃Si lay about 0.1 to 0.2 eV per atom above measured ones, but those of Pt's alloys with Cr or Fe (CrPt₃, FePt, FePt₃ and Fe₃Pt) lay about as far below.", "r²SCAN can give a metal moments that are too large, or that the real one lacks, and can choose the wrong order."], "caution": "Some of these results are doubtful; see the notes after them.", "values": {"formation_energy_eV_per_atom": -0.375, "energy_above_hull_meV_per_atom": 37, "cohesive_energy_eV_per_atom": 3.73, "band_gap_eV": 0.0, "states_at_fermi_level_per_eV_per_atom": 0.72, "unenhanced_sommerfeld_coefficient_mJ_per_K2_per_mol_of_atoms": 1.7, "density_g_per_cm3": 6.7, "volume_Å3_per_atom": 18.26, "magnetic_order": "ferrimagnetic", "kind_of_order_is_decided_in_this_method": false, "net_moment_μB_per_formula_unit": 0.77, "dimensions_of_bonding": 3, "is_polar": false, "nearest_neighbours_Å": {"Co–In": 2.64, "Sc–Co": 2.7, "Zn–In": 2.72}, "neighbours": {"Sc": "3 Co (2 at 2.70 and 1 at 2.96 Å), 2 Zn at 3.03 Å, 6 In (2 at 3.04, 2 at 3.05 and 2 at 3.19 Å) and 2 Sc at 3.36 Å", "Co1": "6 In at 2.64 Å and 3 Sc at 2.96 Å", "Co2": "6 Sc at 2.70 Å and 3 In at 2.82 Å", "Zn": "3 In at 2.72 Å and 6 Sc at 3.03 Å", "In": "3 Co (2 at 2.64 and 1 at 2.82 Å), 1 Zn at 2.72 Å, 6 Sc (2 at 3.04, 2 at 3.05 and 2 at 3.19 Å) and 2 In at 3.36 Å"}, "shortest_distances_of_other_pairs_Å": {"Co–Co": 3.36, "Zn–Zn": 3.36}, "lowest_mixture_of_other_formulas": [{"formula": "ScZnIn", "space_group": "P6_3mc", "share_of_atoms": 0.333, "formation_energy_eV_per_atom": -0.479, "structure_is_from": "OQMD"}, {"formula": "Sc11Co4In9", "space_group": "Cmmm", "share_of_atoms": 0.281, "formation_energy_eV_per_atom": -0.494, "structure_is_from": "Alexandria"}, {"formula": "Sc4Co2In5", "space_group": "P2/m", "share_of_atoms": 0.257, "formation_energy_eV_per_atom": -0.44, "structure_is_from": "OQMD"}, {"formula": "Co", "share_of_atoms": 0.129}], "energy_above_that_mixture_meV_per_atom": 37}, "structure": {"cell": {"a": 7.516, "c": 3.359}, "sites": [["Sc", "3j", 0.0341, 0.4098, 0], ["Co", "1a", 0, 0, 0], ["Co", "1d", "1/3", "2/3", 0.5], ["Zn", "1f", "2/3", "1/3", 0.5], ["In", "3k", 0.2753, 0.2654, 0.5]], "relaxed_in": "r²SCAN", "before_relaxation": {"source": "a calculated one, made by putting other elements into a structure from the Materials Project or the Crystallography Open Database and relaxing it with the learned potential PET-OMat", "space_group": "P-6", "cell": {"a": 7.585, "c": 3.351}, "sites": [["Sc", "3j", 0.0414, 0.4139, 0], ["Co", "1a", 0, 0, 0], ["Co", "1d", "1/3", "2/3", 0.5], ["Zn", "1f", "2/3", "1/3", 0.5], ["In", "3k", 0.2775, 0.2644, 0.5]]}}, "notes_on_the_results": {"notes": ["The formation energy is relative to hcp Sc (ferromagnetic in r²SCAN, unlike the real metal; the moments lower that metal by about 40 meV per Sc atom), ferromagnetic fcc Co (lower in r²SCAN than its usual form), hcp Zn and tetragonal In.", "The magnetic order is undecided, since the lowest states are too close to rank with confidence."]}, "run_times": {"relaxation_and_ground_state": ["r²SCAN single point, 5 runs (9 atoms): from 14 s (63 k-points, spin-polarised) to 34 s (432 k-points, spin-polarised, light settings) on 4 vCPUs (AMD EPYC), summing to 2.0 min.", "r²SCAN single point, 11 runs (spin-polarised): from 15 s (9 atoms, 576 k-points, light settings) to 7.4 min (36 atoms, 144 k-points, light settings) on 16 vCPUs (AMD EPYC), summing to 17 min.", "r²SCAN relaxation, 2 runs (9 atoms, 275 k-points, spin-polarised): 20 s (4 steps) and 22 s (5 steps) on 16 vCPUs (AMD EPYC).", "r²SCAN single point with band energies (9 atoms, 720 k-points, bands at 170 k-points, spin-polarised): 30 s on 16 vCPUs (AMD EPYC).", "Together these used 4.9 vCPU-hours."]}}